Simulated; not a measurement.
{"formula": "Ba2Te3O10", "space_group": "C2/m", "property": "orbital make-up of the electronic states", "method": {"name": "r²SCAN, with Löwdin's projections of the states", "program": "our DFT code", "known_error": "In our tests on 61 crystals, our DFT code and VASP agreed within 0.05 eV on a centre and 1 point on a share nine times in ten, but another choice of orbitals often changes a share by 10 to 60% of itself, and typically moves a centre by 0.1 eV, or by 0.3 for an early metal's d and 0.7 for a metal's p."}, "notes": ["Our DFT code projects the states on free atoms' orbitals, made orthogonal by Löwdin's method, and our own script averages over energy, so counts and shares are approximate.", "A shell's centre is the mean energy of the middle 80% of its filled states, over all its element's atoms, and its marks are the means around their 10% and 90% points. Its count includes its share of the bonds, so a formally empty shell has one too.", "What a shell has below the lowest energy that is counted, as in the 2s bands of N, O and F, is left out, so its count can be short.", "Energies are from the valence-band top, and states are counted down to −12 eV, or −17 for Ba 5p and Te 5s. A shell may have gaps between its marks, so its centre is a mean and needn't be a level. Weight in a distant band can pull a mark far out, and the centre too.", "The shares of the highest filled and the lowest empty state are means over any states that are degenerate with them. Those within 0.3 eV can differ, since a flatter band nearby can outweigh that state.", "The rest of the states lies in shells that aren't named, such as most elements' outer s, or in no orbital, as between the atoms. Most metals' empty p shells aren't projected on, so their neighbours' counts and shares take in part of that weight.", "The empty d shell of Ba is projected on for the shares, and not for the counts.", "The d shell of Ba is wide enough to take in part of the neighbours' states, so its weight in the filled states can be too high.", "These states are calculated without spin–orbit coupling, which would split Ba 5p and Te 5p."], "values": {"filled_shells": {"Ba 5p": {"electrons_per_atom": 5.9, "centre_eV": -11.71, "lower_mark_eV": -12.0, "upper_mark_eV": -10.8}, "Te 5s": {"electrons_per_atom": 1.0, "centre_eV": -10.21, "lower_mark_eV": -13.1, "upper_mark_eV": -2.2}, "Te 5p": {"electrons_per_atom": 1.4, "centre_eV": -6.45, "lower_mark_eV": -8.8, "upper_mark_eV": -3.6}, "O 2p": {"electrons_per_atom": 5.0, "centre_eV": -3.65, "lower_mark_eV": -7.3, "upper_mark_eV": -1.9}}, "shares_within_0.3_eV_of_the_valence_band_top_percent": {"O 2p": 67, "Te 5s": 24, "Te 5p": 6, "the rest": 2}, "shares_within_0.3_eV_of_the_conduction_band_bottom_percent": {"O 2p": 46, "Te 5s": 26, "Te 5p": 10, "Ba 5d": 2, "the rest": 15}, "shares_of_the_highest_filled_state_percent": {"O 2p": 68, "Te 5s": 25, "Te 5p": 5, "the rest": 2}, "shares_of_the_lowest_empty_state_percent": {"O 2p": 42, "Te 5s": 23, "Te 5p": 12, "the rest": 23}}, "structure": {"cell": {"a": 18.703, "b": 5.958, "c": 8.649, "beta": 111.46}, "sites": [["Ba", "4i", 0.1209, 0, 0.7309], ["Ba", "4i", 0.2095, 0, 0.3071], ["Te", "4g", 0, 0.2541, 0], ["Te", "4i", 0.3205, 0, 0.9939], ["Te", "4i", 0.4211, 0, 0.5321], ["O", "4e", 0.25, 0.25, 0], ["O", "4h", 0, 0.2922, 0.5], ["O", "4i", 0.0246, 0, 0.1595], ["O", "4i", 0.274, 0, 0.7647], ["O", "4i", 0.3572, 0, 0.2289], ["O", "4i", 0.468, 0, 0.7601], ["O", "8j", 0.1133, 0.2474, 0.0104], ["O", "8j", 0.1475, 0.2657, 0.4998]], "relaxed_in": "r²SCAN", "starting_structure": "a calculated one from the Alexandria database"}, "ground_state": {"method": "r²SCAN", "program": "our DFT code", "energy_above_hull_meV_per_atom": 102, "magnetic_order": "none"}, "notes_on_the_results": {"notes": ["The highest energy at which Ba 5p holds most of the states is −11.28 eV, with no empty range between that and the next filled states.", "The remaining notes are on the crystal's structure and ground state.", "At its size, the gap in r²SCAN is typically 20 to 40% too narrow, by our tests, and can be under half the real one."]}, "run_times": {"this_property": ["Our DFT code, r²SCAN single point with density of states, 2 runs (30 atoms, 100 k-points, 700-point k-mesh for the density of states): 1.8 to 2.1 min each on 16 vCPUs (AMD EPYC).", "Of these, the runs added for the analysis of the shells (methods run: r²SCAN) used 28 vCPU-minutes.", "Of these, the runs added for the analysis of the band edges (methods run: r²SCAN) used 34 vCPU-minutes.", "A calculation may also rest on runs that weren't added for it."]}}